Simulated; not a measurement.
{"material": "amorphous SiO₂/largely crystalline HfO₂ with an oxide layer of V, at 3.6×10¹⁴ cations/cm²", "family": "thinner and thicker dipole layers between amorphous silica and largely crystalline hafnia", "design": {"dopant": "V", "codopant": null, "share": 50, "cations": 4}, "added_cations_1e14_per_cm2": {"V": 3.63}, "method": "Learned potentials made this structure. NEP89 quenched the two films, and PET-MAD relaxed them, and then, with every mass set to 25 u, melted the middle of the stack at 5000 K, held it at 3200 K for 4.5 ps, cooled it to 1400 K in 9 ps and then to 100 K, and relaxed it. r²SCAN at 500 eV (PAW, Γ point, dipole correction) then relaxed it for up to 12 steps, towards 0.12 eV/Å. Atoms tagged 0 stayed where the potentials put them, and those tagged 2 moved as one body. The undoped stacks' and crystalline oxides' values were calculated beforehand in the DFT code, with the same PAW files. A threshold shift is the vacuum step of a blank, which is the same stack with a layer of HfO₂, less this stack's. The blank's layer has as many cations as this one. What HSE06 adds to the blank is taken from a blank with eight. No cell was tested for whether bonds still join the silica to the hafnia.", "check_against_measurements": "At this dose the method failed its check. With La, Al and Y, mean shifts from the blank were 0.165 V off, where predicting no shift gives 0.166, though the three came out in the measured order. From the stack with no layer, which wasn't the check's zero, they were 0.05 V off. The measured values were interpolated or scaled from other doses, and the other elements and quantities are unchecked at this one. No measured shift was compared for V.", "limits": "There is no silicon channel, gate metal or fixed charge, and the layer was put at the interface by hand. The potentials have no explicit long-range electrostatics. PET-MAD's energies favour large dipoles more than r²SCAN's do, so it probably exaggerates differences between layers. The slab's free faces can set its gap. The melt's height is fixed by an assumed volume for each oxide, which the added thickness mostly repeats.", "note": "This is one small glass. Its step scatters from glass to glass by 0.6 to 1.2 V, depending on the layer, so only the mean of many is a prediction. A state's shares are as the DFT code divides it among the atoms, and another division would give other shares.", "zero_of_the_shifts": "The blank only adds HfO₂ to HfO₂, which should shift nothing, yet its vacuum step lies 0.21 ± 0.05 V from that of the stack with no layer, for an unknown cause. So the zero of these shifts is unsure by about that much, and those from the blank were mostly more negative than the measured ones. This layer's mean shift is negative from the blank and positive from the stack with no layer, so the calculation doesn't show which way it moves a threshold.", "threshold_shift_of_all_cells_V": {"mean": -0.183, "standard_error": 0.064, "cells": 127, "mean_from_the_stack_with_no_layer": 0.032}, "r2SCAN": {"vacuum_step_hafnia_less_silica_eV": -1.714, "slab_gap_eV": 2.885, "highest_filled_state_shares": {"O": 0.95, "Si": 0.02, "Hf": 0.02, "V": 0.01}, "lowest_empty_state_shares": {"O": 0.27, "Si": 0.0, "Hf": 0.04, "V": 0.69}, "threshold_shift_V": -0.366, "largest_force_left_eV_per_angstrom": 0.102, "dopants": {"V": {"effective_coordination_number": 3.75, "oxygen_bond_angstrom": 1.708, "share_of_its_oxygens_on_Si": 0.38, "share_of_its_oxygens_on_Hf": 0.5}}, "Si_O_Si_bridges": 41, "oxygens_on_one_Si": 14, "O_O_bonds": 0}, "structure_from_the_learned_potentials": {"cell_angstrom": [10.5, 10.5, 29.0], "elements": "O O O O O Si O Si O O O O Si O Si O Si O Si O O O O Si O Si Si Si O Si O O O Si O Si Si O Si Si O O Si O O Si O Si O O O O O O O Si Si O O O O Si O O O O O O Si O O Si O Hf O O O O Hf Hf O O Hf O O Hf O O Hf O Hf O O O O O Hf O Hf O O O O O O O Hf O O O Hf Hf Hf O O Hf O Hf Hf O O O Hf Hf Hf O O O O O O Hf Hf Hf O O Hf O O O O O O Hf O O V O O V V O O O V O O O", "tags": "00010111010101100110000000010110111000000010110111001100010111111011110112222121121122112121222212112222122121122112121222111122211211121111121211111111111111", "positions_angstrom": [[1.98, 3.914, 8.245], [7.871, 2.614, 8.362], [5.545, 5.747, 6.867], [5.625, 8.03, 11.017], [4.013, 0.08, 6.286], [1.477, 1.51, 12.756], [4.039, 6.278, 9.885], [0.779, 4.427, 11.952], [9.98, 6.447, 5.485], [8.722, 2.543, 13.667], [4.756, 4.007, 8.634], [6.591, 5.754, 10.174], [0.583, 4.335, 8.974], [8.094, 8.37, 10.364], [4.065, 7.574, 10.899], [0.914, 9.46, 9.224], [7.845, 2.907, 6.748], [0.999, 2.805, 11.903], [3.855, 10.272, 9.479], [8.814, 4.104, 6.226], [8.344, 1.584, 5.912], [6.611, 7.559, 8.544], [1.002, 4.284, 5.831], [5.262, 9.753, 6.903], [1.362, 9.98, 6.71], [8.335, 0.04, 6.434], [10.143, 5.045, 6.325], [9.448, 1.395, 14.584], [5.351, 8.254, 6.279], [7.273, 6.947, 16.018], [9.862, 9.667, 11.624], [2.798, 0.661, 8.538], [9.781, 4.684, 12.537], [8.388, 9.887, 10.983], [5.598, 2.339, 12.896], [9.176, 7.733, 6.123], [5.084, 4.227, 7.065], [10.095, 8.07, 7.42], [2.203, 3.553, 6.657], [0.196, 9.522, 7.775], [6.27, 3.27, 6.497], [4.989, 9.603, 8.49], [5.559, 3.971, 12.646], [9.394, 0.018, 7.69], [8.597, 0.708, 10.026], [5.111, 5.025, 9.891], [2.123, 1.965, 6.352], [3.249, 5.868, 13.394], [9.468, 1.696, 16.177], [7.098, 4.44, 12.825], [6.756, 10.362, 6.774], [8.835, 9.25, 5.506], [3.629, 7.074, 12.359], [7.272, 10.134, 12.08], [10.26, 2.956, 9.147], [2.582, 0.539, 6.939], [6.294, 7.138, 6.996], [3.296, 8.923, 10.298], [7.734, 7.048, 6.315], [4.513, 4.819, 13.528], [8.379, 3.065, 11.01], [8.507, 3.662, 12.528], [4.871, 10.253, 13.074], [1.929, 5.093, 12.856], [4.363, 0.823, 10.623], [10.331, 5.324, 7.928], [1.745, 0.188, 11.841], [0.85, 4.986, 10.423], [8.817, 2.296, 9.651], [4.946, 4.045, 11.147], [3.7, 4.014, 6.248], [6.807, 7.408, 10.098], [7.502, 8.009, 14.83], [1.82, 7.352, 21.988], [5.318, 0.669, 23.515], [0.07, 0.983, 21.689], [5.317, 3.476, 23.453], [3.03, 1.806, 13.197], [8.821, 2.102, 21.982], [3.968, 4.567, 19.407], [10.474, 10.155, 17.822], [1.818, 0.67, 23.51], [0.285, 3.604, 19.424], [8.51, 10.035, 19.439], [5.321, 8.729, 23.461], [5.321, 7.353, 21.992], [3.029, 6.515, 14.842], [5.345, 7.545, 19.951], [3.571, 10.018, 23.087], [1.875, 5.01, 19.741], [0.072, 10.02, 23.085], [8.393, 5.795, 16.223], [3.569, 0.984, 21.695], [8.82, 5.917, 23.512], [5.315, 5.916, 23.515], [7.074, 8.761, 21.51], [8.602, 1.049, 17.857], [0.07, 6.236, 21.693], [3.75, 8.661, 19.361], [8.807, 4.676, 19.461], [1.818, 5.916, 23.508], [3.569, 6.236, 21.692], [1.816, 3.476, 23.448], [7.069, 6.237, 21.7], [5.265, 2.478, 19.929], [3.563, 3.506, 21.498], [0.067, 4.765, 23.077], [1.778, 7.765, 19.806], [0.069, 8.756, 21.507], [8.692, 7.507, 19.857], [1.593, 6.371, 18.26], [3.566, 4.766, 23.079], [5.318, 2.102, 21.986], [5.021, 10.22, 19.673], [6.232, 0.683, 15.277], [7.071, 10.019, 23.091], [1.972, 0.23, 16.014], [1.818, 2.101, 21.979], [6.762, 8.88, 19.163], [1.823, 8.727, 23.456], [8.818, 3.478, 23.451], [0.065, 3.507, 21.494], [4.185, 7.342, 16.233], [7.095, 3.52, 19.373], [10.132, 8.88, 19.46], [4.36, 0.874, 17.186], [7.068, 3.51, 21.5], [7.07, 0.987, 21.701], [8.821, 8.728, 23.464], [10.392, 7.501, 17.986], [3.582, 6.185, 18.02], [7.068, 4.767, 23.084], [8.922, 6.134, 18.098], [3.728, 1.455, 19.031], [2.285, 8.185, 17.082], [8.824, 0.67, 23.512], [6.916, 9.719, 13.992], [3.505, 3.233, 18.155], [4.999, 9.031, 15.328], [5.878, 4.972, 19.06], [7.226, 2.426, 17.796], [3.578, 8.76, 21.505], [1.766, 2.195, 19.839], [8.821, 7.356, 21.993], [8.672, 10.499, 14.399], [6.973, 10.233, 17.535], [0.942, 9.311, 11.012], [9.213, 2.169, 19.548], [5.794, 6.322, 15.923], [5.479, 10.326, 16.51], [4.44, 1.143, 12.384], [2.489, 10.269, 18.755], [0.229, 4.913, 17.81], [0.473, 1.284, 13.98], [1.616, 9.831, 17.245], [7.436, 7.587, 17.6], [1.19, 7.845, 11.543], [4.952, 8.673, 17.72]]}, "structure_after_r2SCAN": {"cell_angstrom": [10.5, 10.5, 29.0], "elements": "O O O O O Si O Si O O O O Si O Si O Si O Si O O O O Si O Si Si Si O Si O O O Si O Si Si O Si Si O O Si O O Si O Si O O O O O O O Si Si O O O O Si O O O O O O Si O O Si O Hf O O O O Hf Hf O O Hf O O Hf O O Hf O Hf O O O O O Hf O Hf O O O O O O O Hf O O O Hf Hf Hf O O Hf O Hf Hf O O O Hf Hf Hf O O O O O O Hf Hf Hf O O Hf O O O O O O Hf O O V O O V V O O O V O O O", "tags": "00010111010101100110000000010110111000000010110111001100010111111011110112222121121122112121222212112222122121122112121222111122211211121111121211111111111111", "positions_angstrom": [[1.98, 3.914, 8.245], [7.871, 2.614, 8.362], [5.545, 5.747, 6.867], [5.644, 8.024, 11.018], [4.013, 0.08, 6.286], [1.482, 1.533, 12.702], [4.059, 6.308, 9.841], [0.785, 4.459, 11.945], [9.98, 6.447, 5.485], [8.712, 2.566, 13.607], [4.756, 4.007, 8.634], [6.607, 5.748, 10.161], [0.583, 4.335, 8.974], [8.102, 8.38, 10.346], [4.082, 7.584, 10.879], [0.914, 9.46, 9.224], [7.845, 2.907, 6.748], [1.014, 2.841, 11.871], [3.862, 10.281, 9.471], [8.814, 4.104, 6.226], [8.344, 1.584, 5.912], [6.611, 7.559, 8.544], [1.002, 4.284, 5.831], [5.262, 9.753, 6.903], [1.362, 9.98, 6.71], [8.335, 0.04, 6.434], [10.143, 5.045, 6.325], [9.456, 1.448, 14.53], [5.351, 8.254, 6.279], [7.299, 7.056, 15.974], [9.855, 9.624, 11.636], [2.798, 0.661, 8.538], [9.778, 4.706, 12.51], [8.401, 9.893, 10.963], [5.609, 2.365, 12.854], [9.176, 7.733, 6.123], [5.084, 4.227, 7.065], [10.095, 8.07, 7.42], [2.203, 3.553, 6.657], [0.196, 9.522, 7.775], [6.27, 3.27, 6.497], [4.989, 9.603, 8.49], [5.549, 4.004, 12.644], [9.394, 0.018, 7.69], [8.649, 0.724, 10.036], [5.116, 5.042, 9.875], [2.123, 1.965, 6.352], [3.253, 5.892, 13.399], [9.505, 1.828, 16.105], [7.088, 4.478, 12.811], [6.756, 10.362, 6.774], [8.835, 9.25, 5.506], [3.647, 7.059, 12.33], [7.279, 10.171, 12.049], [10.26, 2.956, 9.147], [2.582, 0.539, 6.939], [6.294, 7.138, 6.996], [3.317, 8.939, 10.301], [7.734, 7.048, 6.315], [4.501, 4.825, 13.551], [8.352, 3.102, 10.98], [8.494, 3.701, 12.49], [4.879, 10.28, 13.03], [1.914, 5.129, 12.881], [4.389, 0.852, 10.591], [10.331, 5.324, 7.928], [1.734, 0.212, 11.781], [0.863, 5.004, 10.413], [8.822, 2.31, 9.646], [4.918, 4.1, 11.156], [3.7, 4.014, 6.248], [6.821, 7.404, 10.092], [7.543, 8.046, 14.729], [1.89, 7.592, 21.92], [5.387, 0.91, 23.448], [0.139, 1.223, 21.621], [5.386, 3.717, 23.385], [3.034, 1.82, 13.147], [8.89, 2.342, 21.915], [4.032, 4.798, 19.353], [10.562, 10.384, 17.767], [1.887, 0.91, 23.443], [0.352, 3.827, 19.366], [8.567, 10.248, 19.351], [5.391, 8.97, 23.394], [5.39, 7.594, 21.924], [3.072, 6.604, 14.83], [5.413, 7.783, 19.885], [3.64, 10.258, 23.019], [1.934, 5.247, 19.686], [0.141, 10.26, 23.017], [8.414, 5.91, 16.223], [3.639, 1.224, 21.627], [8.89, 6.157, 23.445], [5.385, 6.156, 23.447], [7.143, 9.002, 21.442], [8.634, 1.265, 17.801], [0.139, 6.476, 21.625], [3.814, 8.898, 19.294], [8.866, 4.899, 19.415], [1.888, 6.156, 23.441], [3.639, 6.477, 21.625], [1.886, 3.717, 23.38], [7.139, 6.478, 21.632], [5.332, 2.716, 19.86], [3.633, 3.746, 21.43], [0.137, 5.006, 23.01], [1.84, 8.002, 19.74], [0.139, 8.997, 21.439], [8.762, 7.737, 19.785], [1.658, 6.604, 18.197], [3.635, 5.006, 23.011], [5.388, 2.342, 21.918], [5.09, 10.457, 19.592], [6.258, 0.838, 15.16], [7.141, 10.26, 23.023], [2.053, 0.488, 15.964], [1.888, 2.342, 21.912], [6.826, 9.079, 19.076], [1.892, 8.968, 23.389], [8.888, 3.718, 23.384], [0.134, 3.748, 21.427], [4.24, 7.515, 16.17], [7.146, 3.752, 19.308], [10.201, 9.111, 19.389], [4.436, 1.096, 17.101], [7.137, 3.751, 21.432], [7.139, 1.227, 21.634], [8.891, 8.969, 23.397], [10.458, 7.733, 17.915], [3.651, 6.426, 17.986], [7.137, 5.007, 23.016], [8.997, 6.347, 18.055], [3.806, 1.679, 18.943], [2.352, 8.406, 17.001], [8.894, 0.911, 23.444], [6.935, 9.771, 13.956], [3.576, 3.473, 18.094], [5.117, 9.159, 15.269], [5.946, 5.212, 19.003], [7.266, 2.632, 17.74], [3.648, 9.0, 21.438], [1.832, 2.418, 19.771], [8.89, 7.596, 21.925], [8.677, 10.546, 14.409], [7.033, 10.427, 17.439], [0.932, 9.307, 11.007], [9.265, 2.393, 19.498], [5.813, 6.446, 15.901], [5.541, 10.522, 16.435], [4.453, 1.171, 12.343], [2.56, 10.502, 18.676], [0.289, 5.144, 17.769], [0.465, 1.286, 13.909], [1.686, 10.055, 17.168], [7.487, 7.772, 17.519], [1.239, 7.853, 11.543], [5.003, 8.885, 17.651]]}, "run_times": ["melt and quench of 2 cells with the learned potential PET-MAD, 64 runs (158 atoms): 4,164 to 5,514 s each on 4 vCPUs (AMD EPYC).", "r²SCAN relaxation, 128 runs (158 atoms): 107 to 878 s each on 16 vCPUs (AMD EPYC, Intel Xeon).", "HSE06 single point, 4 runs (158 atoms): 490 to 1,251 s each on 16 vCPUs (AMD EPYC, Intel Xeon)."]}